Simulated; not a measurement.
{"formula": "W5NiIr6", "space_group": "Immm", "property": "plasma frequency and Fermi velocity", "method": {"name": "r²SCAN", "program": "The DFT code and BoltzTraP2 26.3.1", "known_error": "In our tests on 28 metals, its plasma frequencies missed the measured ones by 13% in the median and were mostly too high, most of all in the magnets Fe and FeSn, at 1.7 and 2.6 times the measured."}, "notes": ["BoltzTraP2 interpolated the bands from 11197 irreducible k-points. The sums over the Fermi surface are at 300 K, without spin–orbit coupling. The plasma frequency is Drude's, unscreened. All electrons are taken to have one mean free path λ, which isn't calculated. Correlations that make electrons heavier are left out."], "structure": {"cell": {"a": 3.894, "b": 7.688, "c": 11.645}, "sites": [["W", "2a", 0, 0, 0], ["W", "4i", 0, 0, 0.3341], ["W", "4j", 0.5, 0, 0.1665], ["Ni", "2d", 0.5, 0, 0.5], ["Ir", "4h", 0, 0.2452, 0.5], ["Ir", "8l", 0, 0.2506, 0.1668]], "relaxed_in": "r²SCAN", "starting_structure": "a calculated one from the Alexandria database"}, "values": {"plasma_frequency_eV": 3.91, "rms_fermi_velocity_1e5_m_per_s": 4.04, "resistivity_times_mean_free_path_1e-16_ohm_m2": 14.6, "lowest_plasma_frequency_eV": 2.96, "highest_plasma_frequency_eV": 4.86, "resistivity_times_mean_free_path_along_best_axis_1e-16_ohm_m2": 9.15, "resistivity_times_mean_free_path_along_worst_axis_1e-16_ohm_m2": 21.8}, "ground_state": {"method": "r²SCAN", "program": "dft", "energy_above_hull_meV_per_atom": 71, "magnetic_order": "none"}, "notes_on_the_results": {"notes": ["The plasma frequency is 4.86 eV along a, 3.67 along c and 2.96 along b, with a root mean square of 3.91. On their own k-mesh, these sums have 0.52 states per eV and atom at the Fermi level.", "The resistivity times λ is 9.15 × 10⁻¹⁶ Ω m² along a, 19.8 along c and 21.8 along b, with a harmonic mean of 14.6."]}, "run_times": {"this_property": ["r²SCAN single point with band energies, 25 runs (12 atoms, 288 k-points): from 12 s (bands at 320 k-points) to 89 s (bands at 1,018 k-points) on 16 vCPUs, summing to 17 min.", "BoltzTraP2, band interpolation and Boltzmann transport, 4 runs (12 atoms): from 3 s (9 bands, 77 irreducible k-points) to 10 s (10 bands, 1,319 irreducible k-points) on 4 vCPUs (AMD EPYC), summing to 22 s.", "BoltzTraP2, band interpolation and Boltzmann transport, 2 runs (12 atoms, 10 bands): 41 s (3,789 irreducible k-points) and 8.7 min (11,197 irreducible k-points) on 32 vCPUs (AMD EPYC).", "Together these used 9.6 vCPU-hours."]}}